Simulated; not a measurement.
{"formula": "NaPb2GaO6", "space_group": "R3", "property": "electric field gradients and quadrupole couplings", "method": {"name": "r²SCAN", "program": "dft", "known_error": "In our tests on 74 crystals, 83 quadrupole couplings of various elements lay typically 10% from the measured ones, and within 25% four times in five, though small ones can be far off."}, "notes": ["The gradients are for atoms at rest. Vzz is the tensor's principal value of largest size. A coupling is the size of eQVzz/h, for the isotope's tabulated quadrupole moment Q (Stone, IAEA, INDC(NDS)-0833, 2021). A site's number counts its element's sites in the structure's order.", "Spin–orbit coupling is left out, which can move the gradients at and beside Pb. In our tests it moved some heavy elements' by next to nothing, and Bi's in Bi₂Se₃ by over half.", "We haven't compared a gradient at Pb1 and Pb2 with measurement, so the known error doesn't cover it."], "caution": "Some of these results are doubtful; see the notes after them.", "values": {"sites": {"Na": {"Vzz_1e21_V_per_m2": 0.74, "asymmetry": 0.0, "isotope": "23Na", "quadrupole_coupling_size_MHz": 1.87, "highest_NQR_line_MHz": 0.934}, "Pb1": {"Vzz_1e21_V_per_m2": 19.3, "asymmetry": 0.0}, "Pb2": {"Vzz_1e21_V_per_m2": 2.51, "asymmetry": 0.0}, "Ga": {"Vzz_1e21_V_per_m2": 0.86, "asymmetry": 0.0, "Vzz_axis": "along c", "isotope": "69Ga", "quadrupole_coupling_size_MHz": 3.55, "highest_NQR_line_MHz": 1.78}, "O1": {"Vzz_1e21_V_per_m2": -9.54, "asymmetry": 0.8, "isotope": "17O", "quadrupole_coupling_size_MHz": 5.91, "highest_NQR_line_MHz": 1.61}, "O2": {"Vzz_1e21_V_per_m2": 8.95, "asymmetry": 0.72, "isotope": "17O", "quadrupole_coupling_size_MHz": 5.54, "highest_NQR_line_MHz": 1.53}}}, "structure": {"cell": {"a": 5.463, "c": 14.597}, "sites": [["Na", "3a", 0, 0, 0], ["Pb", "3a", 0, 0, 0.2157], ["Pb", "3a", 0, 0, 0.7209], ["Ga", "3a", 0, 0, 0.5139], ["O", "9b", 0.027, 0.3349, 0.1164], ["O", "9b", 0.0631, 0.6801, 0.2729]], "relaxed_in": "r²SCAN", "starting_structure": "a calculated one from the Alexandria database"}, "ground_state": {"method": "r²SCAN", "program": "dft", "energy_above_hull_meV_per_atom": 21, "magnetic_order": "none"}, "notes_on_the_results": {"notes": ["By Löwdin's projections, Ga's p orbital along the axis of Vzz holds 0.43 electrons, and the two across it 0.44 each on average. These counts move charge from anions to cations, so they compare only between sites with like neighbours, and to about 0.03 electron. In our tests an imbalance of under 0.2 electron followed the gradient poorly.", "Where the asymmetry is near 1, Vzz's sign and axis say little.", "The remaining notes are on the crystal's structure and ground state.", "At its size, the gap in r²SCAN is typically 20 to 40% too narrow, by our tests, and can be under half the real one."]}, "run_times": {"this_property": ["r²SCAN single point with electric field gradients (10 atoms, 7×7×7 k-mesh): 23 s on 4 vCPUs (Intel Xeon).", "r²SCAN single point (10 atoms, 7×7×7 k-mesh): 30 s on 4 vCPUs (Intel Xeon).", "Together these used 3.5 vCPU-minutes."]}}